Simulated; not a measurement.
{"formula": "C12H18S6", "space_group": "R-3", "property": "relaxed structure and formation energy", "method": {"name": "r²SCAN+rVV10", "program": "dft", "known_error": "On molecular and organic crystals with hydrogen in our tests, none with a Hubbard U, it put 14 formation energies 0.1 eV per atom below their measured enthalpies, and made volumes 5% too small, on average. Its competing phases and elements may have used any of our builds. Put on one zero, their energies agreed within 0.13 meV per atom in nine of ten, but about one magnetic run in fifty ended in another state."}, "notes": ["A learned potential took the relaxation's first steps, and DFT finished it. No distortion of lower symmetry was looked for, except any that an order of spins or orbitals brings, so the crystal may be unstable against one.", "The hull is built from a list of measured and predicted phases of these elements, in the same method. Most of those were relaxed by a learned potential and then loosely by DFT, which in a few left the potential's cell as it was.", "The formation energy leaves out zero-point energy, which matters with so much hydrogen.", "The cohesive energy is relative to free atoms, and not to free molecules.", "An organic compound can lie far above the hull and still keep, since its bonds change only over high barriers.", "The groups are judged by their atoms' distances, and leave out bonds to metals.", "A label such as C1 counts that element's sites, in the structure's order.", "The formation energy is relative to graphite, H₂ molecules and orthorhombic S₈.", "Our list of phases has no other structure of this formula, so none was compared.", "In a crystal of molecules, the gap in r²SCAN+rVV10 was typically 35 to 45% narrower than by G₀W₀ in our tests."], "values": {"formation_energy_eV_per_atom": -0.059, "energy_above_hull_meV_per_atom": 102, "cohesive_energy_eV_per_atom": 4.31, "band_gap_eV": 3.66, "gap_is_direct": true, "least_direct_gap_eV": 3.66, "density_g_per_cm3": 1.58, "volume_Å3_per_atom": 10.38, "magnetic_order": "none", "covalent_groups_of_non_metals_per_formula_unit": {"C12H18S6": 1}, "dimensions_of_bonding": 0, "is_polar": false, "nearest_neighbours_Å": {"C–H": 1.09, "H–S": 1.36, "C–C": 1.4}, "neighbours": {"C1": "3 C (2 at 1.40 and 1 at 1.50 Å)", "C2": "2 H at 1.09 Å (107° apart), 1 C at 1.50 Å and 1 S at 1.84 Å (C–C–S 112°)", "H1": "1 C at 1.09 Å", "H2": "1 S at 1.36 Å, facing 1 S at 2.63 Å (S–H···S 170°)", "H3": "1 C at 1.09 Å", "S": "1 H at 1.36 Å and 1 C at 1.84 Å"}, "lowest_mixture_of_other_formulas": [{"formula": "CH4", "space_group": "I-43m", "share_of_atoms": 0.625, "formation_energy_eV_per_atom": -0.258, "structure_is_from": "the Materials Project"}, {"formula": "C", "share_of_atoms": 0.208}, {"formula": "S", "share_of_atoms": 0.167}], "energy_above_that_mixture_meV_per_atom": 102}, "measured": ["Measured at 120 K: a = 16.088 Å and c = 5.197 Å (Mallinson et al., Acta Crystallographica C, 1997; COD 2005846). The relaxed volume is 3.8% smaller. In the measured cell, the relaxed fractional coordinates put every atom but H within 0.06 Å of its measured place, and every H within 0.19 Å. A measured place of H is often rough, above all where it was found with X-rays, which hardly see H and put it too near the atom that it is bonded to.", "Measured: volume 10.79 Å³/atom (120 K, diffraction)."], "structure": {"cell": {"a": 15.929, "c": 5.1}, "sites": [["C", "18f", 0.0186, 0.0959, 0.0006], ["C", "18f", 0.0391, 0.1986, 0.9975], ["H", "18f", 0.0152, 0.7923, 0.8966], ["H", "18f", 0.0983, 0.2176, 0.555], ["H", "18f", 0.0844, 0.5271, 0.749], ["S", "18f", 0.0353, 0.2411, 0.6651]], "relaxed_in": "r²SCAN+rVV10", "before_relaxation": {"source": "a measured one from the Crystallography Open Database", "space_group": "R-3", "cell": {"a": 16.088, "c": 5.197}, "sites": [["C", "18f", 0.0184, 0.0952, 0.0006], ["C", "18f", 0.0385, 0.1975, 0.9991], ["H", "18f", 0.0093, 0.7958, 0.9053], ["H", "18f", 0.0893, 0.2152, 0.5792], ["H", "18f", 0.0959, 0.5275, 0.7383], ["S", "18f", 0.0348, 0.2406, 0.6748]]}}, "notes_on_the_results": {"notes": ["The strongest bonds, judged by their lengths, form separate C₁₂H₁₈S₆ groups, and the shortest contact between those is H–H at 2.45 Å. Between atoms other than H it is C–S at 3.48 Å.", "No moments survive from a start with parallel spins.", "The band gap is direct, at the zone-boundary point k = (0.5, 0, 0.5). Here k is in the reciprocal axes of the conventional cell."]}, "run_times": {"relaxation_and_ground_state": ["The learned potential PET-MAD, first guess at the structure, which DFT may not use (36 atoms): 12 s on 4 vCPUs (Intel Xeon).", "r²SCAN+rVV10 single point (36 atoms, 28 k-points, spin-polarised): 7 s on 16 vCPUs (AMD EPYC).", "r²SCAN+rVV10 relaxation, 2 runs (36 atoms): 6 s (128 k-points, 2 steps) and 16 s (28 k-points, 11 steps) on 16 vCPUs.", "r²SCAN+rVV10 single point with band energies, 2 runs (36 atoms, 32 k-points): 6 s (bands at 19 k-points) and 8 s (bands at 32 k-points) on 16 vCPUs (AMD EPYC).", "Together these used 12 vCPU-minutes."]}}